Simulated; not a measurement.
{"formula": "Ba2CdSe3", "space_group": "Pnma", "property": "refractive index and optical absorption", "method": {"name": "r²SCAN+rVV10 by independent particles, moved to HSE06's gap, without excitons, local fields, phonons or spin–orbit coupling", "program": "dft", "known_error": "In our tests on 54 crystals with direct gaps over 1.2 eV, it missed the refractive index measured below the gap by 3% on average, while Abbe numbers were about a quarter too high, and absorption near the edge was often only half the measured."}, "notes": ["The onsets share the error of HSE06's gap. In our tests on 150 semiconductors to which it gave 1 to 4 eV, HSE06 missed the measured gap by 0.3 eV on average, and was up to about 1 eV too narrow in ionic ones.", "The remaining notes are on the crystal's structure and ground state.", "The gap in r²SCAN+rVV10 is typically 20 to 30% too narrow, by our tests."], "caution": "Some of these results are doubtful; see the notes after them.", "values": {"refractive_index_at_long_wavelengths": 2.38, "electronic_permittivity": 5.64, "refractive_index_at_589_nm": 2.54, "refractive_index_at_589_nm_by_polarisation": {"along a": 2.54, "along b": 2.56, "along c": 2.53}, "birefringence_at_long_wavelengths": 0.025, "birefringence_at_589_nm": 0.031, "abbe_number": null, "onset_of_direct_absorption_at_1_per_μm_eV": 2.67, "onset_above_band_gap_eV": 0.09, "onset_of_direct_absorption_at_10_per_μm_eV": 3.38, "direct_absorption_at_589_nm_per_μm": 0, "efficiency_of_an_ideal_solar_cell_0.5_μm_thick_by_direct_absorption_percent": 9.0}, "structure": {"cell": {"a": 9.241, "b": 4.5, "c": 17.914}, "sites": [["Ba", "4c", 0.0763, 0.25, 0.2143], ["Ba", "4c", 0.2405, 0.25, 0.9595], ["Cd", "4c", 0.1251, 0.25, 0.6332], ["Se", "4c", 0.0137, 0.25, 0.4039], ["Se", "4c", 0.1889, 0.25, 0.7772], ["Se", "4c", 0.3835, 0.25, 0.5718]], "relaxed_in": "r²SCAN+rVV10", "starting_structure": "a measured one from the Crystallography Open Database"}, "ground_state": {"method": "r²SCAN+rVV10", "program": "dft", "energy_above_hull_meV_per_atom": 0, "magnetic_order": "none"}, "notes_on_the_results": {"notes": ["Every transition is moved up by 0.43 eV, which makes the least direct gap 2.59 eV, as in HSE06. That is also its band gap.", "The transition across r²SCAN+rVV10's least direct gap, at Γ, is allowed: its Kane energy 2|p|²/m is 1.88 eV, as a mean over polarisations (0.00 along a, 0.00 along b and 5.6 along c). Another strong transition lies only 0.06 eV higher, and isn't counted.", "Some polarisation reaches 1 per μm at 2.61 eV, and at 2.82 eV all of them do, a spread of 0.20 eV. By axis, it is first reached at 2.67 eV along a, 2.82 eV along b and 2.61 eV along c.", "Up to 10 eV, the mean ε₂, smoothed by 0.1 eV, has a peak of 9.7 at 6.2 eV.", "The mean index rises by 0.1739 from 656 to 486 nm, for an Abbe number of 8.9, which doesn't count, since the crystal absorbs at or near those wavelengths.", "Sunlight (AM1.5G) offers 5.2 mA/cm² above the band gap of 2.59 eV, of which a film 500 nm thick on a mirror, with no reflection at its front, absorbs 4.3. With only the radiative loss of a perfect absorber with that gap, a film's efficiency would be 9.0%.", "Spin–orbit coupling, which is left out, narrows the least direct gap by 0.12 eV, and may move the onsets by as much."]}, "run_times": {"this_property": ["HSE06 single point with band energies (24 atoms, 18 k-points, bands at 6 k-points): 39 s on 32 vCPUs (AMD EPYC).", "r²SCAN+rVV10 single point with independent-particle optics (24 atoms, 30 k-points, 346 bands, k·p interpolation between the k-points): 79 s on 16 vCPUs (AMD EPYC).", "r²SCAN+rVV10 single point with independent-particle optics (24 atoms, 30 k-points, 1 k-point for the optics, 86 empty bands): 42 s on 16 vCPUs (AMD EPYC).", "Together these used 53 vCPU-minutes."]}}